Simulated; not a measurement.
{"property": "binding energies and charge levels of a defect pair", "host": "monoclinic ZrO₂", "formula": "ZrO2", "space_group": "P2_1/c", "defect": "Ge on a site of Zr next to Nb on a site of Zr", "symbol": "Ge_Zr–Nb_Zr", "method": "The defects' values and the gaps are calculated by DFT, and not measured. The main ones are the hybrid HSE06's, with PBE0's and r²SCAN's beside them where those were obtained. The program is the DFT code, a plane-wave PAW code, at 420 eV, with one mean-value k-point in each supercell. In every functional the cell is held at r²SCAN's lattice, and the host's sites and the distances between them are r²SCAN's. At each charge r²SCAN relaxed many starts in the small cell (sites, bonds made or broken, spins and random moves), and the best of those in the main cell. HSE06 then relaxed the best few at the charges that might be stable, with further starts where a carrier might settle on one atom. PBE0, whose gap is wider, relaxed HSE06's lowest states again. Charged cells have Kumagai and Oba's correction (Phys. Rev. B 89, 195205), by our own code, with the static permittivity. Band edges are the perfect crystal's in the same functional, a hybrid's from a coarse mesh plus r²SCAN's change to a fine one, and they aren't shifted to the measured gap. As a check of the size, r²SCAN's lowest structures were relaxed again in the large cell. There is no spin–orbit coupling, dispersion term or vibrational energy. Each run's spin is collinear and fixed. Open shells with no net spin were tried only on dangling bonds in a covalent crystal, or where some moments had turned over by themselves. Holes on separate anions were mostly tried only with parallel spins, so their net spin is undecided.", "known_error": "Against 60 measured levels of pairs, most of them in Si and none a deep one in an oxide, this method's HSE06 missed by 0.09 eV on average and by at most 0.42, so close levels or spins may be in the wrong order, and 14 of the 60 came out metastable or at or beyond a band's edge. Against 18 measured binding energies HSE06 missed by 0.21 eV on average and by at most 0.74, nearly always binding too strongly. Other functionals' values weren't checked against measurements. Levels in wide-gap oxides and nitrides are probably less sure, since they move with the share of exact exchange. The large cell moved about 95% of r²SCAN's levels and bindings by 0.09 eV or less, though it tends to move a layered host's further. Searching 61 defects again, with three times the random moves, found a lower state in HSE06 for 5 of them, by 0.2 to 0.5 eV, and at 7 of 183 stable charges.", "definitions": "The two parts are nearest neighbours of their kinds of site, and an interstitial lies beside its partner or on an atom beside it. A binding energy is the separate parts' energy less the pair's, so it's positive where they attract. At a fixed charge the parts share it in the cheapest way that their counted states allow, which may leave a hole (h⁺) or an electron (e⁻) to the crystal. At a given Fermi level each has its own stable charge, and electrons come and go at that level. A neutral defect is the lowest of its neutral state and its charged ones with their carriers given to the crystal, at the band's edge or self-trapped. Each charge has the lowest sites, shape and spin that were found for it, so a level may join states on unlike sites. Levels are thermodynamic. Stable charges, structures and unlabelled values are HSE06's. A level at or just beyond an edge is of a localised state, and may lie inside the real gap, above all where HSE06's is too narrow. Another functional's values are for the same charges, from its own valence band, and may lie outside its own gap. They're left out where no such state was obtained in it, or its lowest isn't counted. A state isn't counted if a carrier has over 30% of its weight spread on the far half of the atoms, so shallow, hydrogen-like levels are missing, and such a donor or acceptor shows as charged across the gap. Nor is one in which the host breaks down at an extreme charge, by joining its anions with more holes than the parts bring or by further atoms leaving their sites, though most that have a milder charge's shape do count, as do most pairs with v_O at +2. Such states weren't searched in full. A state's energy is its cell's less the perfect cell's, with its electrons exchanged at the valence band's top and no reservoir for its atoms. Its nearest atoms are in Å from its middle. An atom's moment is the spin in its share of the cell, which can be a neighbour's dangling bond's. A small v is a vacancy.", "notes_with_values_in_HSE06_unless_they_name_another_method": ["Some of these results are doubtful; see the notes after them."], "band_gap_eV": {"HSE06": 5.21, "PBE0": 5.97, "r2SCAN": 4.16}, "binding_energies": {"at_fixed_charge": [{"reaction": "Ge_Zr(+1) + Nb_Zr(+1) → Ge_Zr–Nb_Zr(+2)", "binding_eV": {"HSE06": 0.0, "PBE0": 0.0, "r2SCAN": -0.08, "r2SCAN_in_the_large_cell": -0.1}}, {"reaction": "Ge_Zr(0) + Nb_Zr(+1) → Ge_Zr–Nb_Zr(+1)", "binding_eV": {"HSE06": 0.24, "PBE0": 0.23, "r2SCAN": 0.23, "r2SCAN_in_the_large_cell": 0.23}}, {"reaction": "Ge_Zr(-2) + Nb_Zr(+1) → Ge_Zr–Nb_Zr(-1)", "binding_eV": {"HSE06": 0.5, "PBE0": 0.5, "r2SCAN": 0.5, "r2SCAN_in_the_large_cell": 0.5}}, {"reaction": "Ge_Zr(-2) + Nb_Zr(0) → Ge_Zr–Nb_Zr(-2)", "binding_eV": {"HSE06": 0.12, "PBE0": 0.12, "r2SCAN": 0.13, "r2SCAN_in_the_large_cell": 0.11}}, {"reaction": "Ge_Zr(-2) + Nb_Zr(-1) → Ge_Zr–Nb_Zr(-3)", "binding_eV": {"HSE06": -0.19, "PBE0": -0.19, "r2SCAN": -0.17, "r2SCAN_in_the_large_cell": -0.2}}], "by_fermi_level_in_HSE06": [{"fermi_level": "the host's own trapped hole's", "reaction": "Ge_Zr(+1) + Nb_Zr(+1) → Ge_Zr–Nb_Zr(+2)", "doubt": "Undecided, since in HSE06 it would move by +0.4 eV with the rearranged states that aren't counted.", "binding_eV": {"HSE06": 0.0}}, {"fermi_level": "mid-gap", "reaction": "Ge_Zr(0) + Nb_Zr(+1) → Ge_Zr–Nb_Zr(+1)", "binding_eV": {"HSE06": 0.24}}, {"fermi_level": "the conduction band's bottom", "reaction": "Ge_Zr(-2) + Nb_Zr(-1) → Ge_Zr–Nb_Zr(-3)", "binding_eV": {"HSE06": -0.19}}], "between_neutral_defects_in_HSE06": {"binding_eV": {"HSE06": 0.16}, "with_their_carriers_in_the_crystal": []}, "further_apart_in_r2SCAN": {"charge": 1, "about": "Some pairings beyond nearest neighbours, on the nearest pair's kinds of site, each relaxed once at its spin, with no search. A negative energy means that it's bound more strongly.", "pairings": [{"sites_apart_Å": 4.56, "energy_above_the_nearest_pair_eV": {"r2SCAN": 0.22}}]}}, "stable_charges_in_HSE06": [2, 1, -1, -2, -3], "charge_transition_levels": [{"transition": "(+2/+1)", "above_valence_band_eV": {"HSE06": 0.34, "PBE0": 0.73, "r2SCAN": -0.27, "r2SCAN_in_the_large_cell": -0.29}, "below_conduction_band_in_HSE06_eV": 4.87}, {"transition": "(+1/-1)", "above_valence_band_eV": {"HSE06": 3.58, "PBE0": 3.96, "r2SCAN": 2.91, "r2SCAN_in_the_large_cell": 2.91}, "below_conduction_band_in_HSE06_eV": 1.63}, {"transition": "(-1/-2)", "above_valence_band_eV": {"HSE06": 4.17, "PBE0": 4.55, "r2SCAN": 3.6, "r2SCAN_in_the_large_cell": 3.61}, "below_conduction_band_in_HSE06_eV": 1.04}, {"transition": "(-2/-3)", "above_valence_band_eV": {"HSE06": 4.74, "PBE0": 5.13, "r2SCAN": 4.02, "r2SCAN_in_the_large_cell": 4.03}, "below_conduction_band_in_HSE06_eV": 0.47}], "levels_of_metastable_charges_between": [{"transition": "(+1/0)", "above_valence_band_eV": {"HSE06": 3.86, "r2SCAN": 3.13}, "below_conduction_band_in_HSE06_eV": 1.35}, {"transition": "(0/-1)", "above_valence_band_eV": {"HSE06": 3.29, "r2SCAN": 2.68}, "below_conduction_band_in_HSE06_eV": 1.91}], "parts_alone": {"Ge_Zr": {"stable_charges_in_HSE06": [1, 0, -2], "charge_transition_levels": [{"transition": "(+1/0)", "above_valence_band_eV": {"HSE06": 0.58, "PBE0": 0.96, "r2SCAN": 0.04, "r2SCAN_in_the_large_cell": 0.03}, "below_conduction_band_in_HSE06_eV": 4.63}, {"transition": "(0/-2)", "above_valence_band_eV": {"HSE06": 3.71, "PBE0": 4.09, "r2SCAN": 3.04, "r2SCAN_in_the_large_cell": 3.05}, "below_conduction_band_in_HSE06_eV": 1.5}], "levels_of_metastable_charges_between": [{"transition": "(0/-1)", "above_valence_band_eV": {"HSE06": 3.96, "PBE0": 4.35, "r2SCAN": 3.24, "r2SCAN_in_the_large_cell": 3.25}, "below_conduction_band_in_HSE06_eV": 1.25}, {"transition": "(-1/-2)", "above_valence_band_eV": {"HSE06": 3.46, "PBE0": 3.84, "r2SCAN": 2.84, "r2SCAN_in_the_large_cell": 2.84}, "below_conduction_band_in_HSE06_eV": 1.75}]}, "Nb_Zr": {"stable_charges_in_HSE06": [1, 0, -1], "charge_transition_levels": [{"transition": "(+1/0)", "above_valence_band_eV": {"HSE06": 3.79, "PBE0": 4.17, "r2SCAN": 3.23, "r2SCAN_in_the_large_cell": 3.22}, "below_conduction_band_in_HSE06_eV": 1.42}, {"transition": "(0/-1)", "above_valence_band_eV": {"HSE06": 4.43, "PBE0": 4.82, "r2SCAN": 3.72, "r2SCAN_in_the_large_cell": 3.72}, "below_conduction_band_in_HSE06_eV": 0.77}]}}, "states": [{"method": "HSE06", "charge": 2, "stable_for_fermi_levels_eV": [0.0, 0.34], "net_spin_μB": 1, "structure": "One Ge lies 0.40 Å from a 7-fold site of Zr, with 6 O at 1.84 to 2.15 Å. One Nb lies on a 7-fold site of Zr, with 7 O at 1.92 to 2.28 Å. Those two atoms are 3.91 Å apart. Its largest moments, in μB, are 0.89 on O.", "energy_eV": {"HSE06": -472.12}, "of_which_Kumagai_Oba_correction_eV": 0.105, "nearest_atoms": ["Ge 0.19 1.22 -1.52", "Nb -0.19 -1.22 1.52", "O -1.44 2.07 -1.54", "O 0.89 2.13 -0.01", "O 1.21 2.50 -2.49", "O -0.57 0.34 -3.05", "O -1.38 0.19 2.06", "O 1.36 -0.39 0.75", "O 1.59 -0.02 -1.98", "O 0.41 -2.63 2.78", "O -1.82 -2.27 1.06", "O -0.86 -0.34 -0.47", "O 0.82 -0.18 3.14", "O 0.80 -2.77 0.21"], "next_state_found": {"method": "HSE06", "higher_by_eV": {"HSE06": 0.03}, "net_spin_μB": 1, "structure": "One Ge lies on a 7-fold site of Zr, with 5 O at 1.83 to 1.94 Å. One Nb lies on a 7-fold site of Zr, with 7 O at 1.89 to 2.50 Å. Those two atoms are 3.59 Å apart. Its largest moments, in μB, are 0.76 on O and 0.10 on O."}}, {"method": "HSE06", "charge": 1, "stable_for_fermi_levels_eV": [0.34, 3.58], "net_spin_μB": 0, "structure": "One Ge lies on a 7-fold site of Zr, with 6 O at 1.86 to 2.25 Å. One Nb lies on a 7-fold site of Zr, with 7 O at 1.91 to 2.36 Å. Those two atoms are 3.55 Å apart.", "energy_eV": {"HSE06": -471.779}, "of_which_Kumagai_Oba_correction_eV": -0.021, "nearest_atoms": ["Ge 0.14 1.07 -1.41", "Nb -0.14 -1.07 1.41", "O -1.38 2.13 -1.58", "O -0.75 -0.33 -0.48", "O -1.32 0.27 2.09", "O 0.95 2.15 -0.05", "O -0.52 0.38 -3.08", "O 1.49 -0.33 0.70", "O 1.66 0.03 -2.03", "O -1.73 -2.19 1.02", "O 0.49 -2.53 2.70", "O 0.91 -0.08 3.08", "O 1.34 2.60 -2.54", "O 0.93 -2.74 0.13"], "next_state_found": {"method": "HSE06", "higher_by_eV": {"HSE06": 0.05}, "net_spin_μB": 0, "structure": "One Ge lies on a 7-fold site of Zr, with 5 O at 1.82 to 1.94 Å. One Nb lies on a 7-fold site of Zr, with 7 O at 1.90 to 2.34 Å. Those two atoms are 4.07 Å apart."}}, {"method": "HSE06", "charge": 0, "stable_for_fermi_levels_eV": null, "net_spin_μB": 1, "structure": "One Nb lies on a 7-fold site of Zr, with 7 O at 1.95 to 2.30 Å. One Ge lies 0.40 Å from a 7-fold site of Zr, with 3 O at 1.84 to 1.86 Å. Those two atoms are 3.89 Å apart. Its largest moments, in μB, are 0.48 on Ge.", "energy_eV": {"HSE06": -467.918}, "of_which_Kumagai_Oba_correction_eV": 0}, {"method": "HSE06", "charge": -1, "stable_for_fermi_levels_eV": [3.58, 4.17], "net_spin_μB": 0, "structure": "One Ge lies 0.30 Å from a 7-fold site of Zr, with 3 O at 1.94 to 2.02 Å. One Nb lies on a 7-fold site of Zr, with 7 O at 1.91 to 2.32 Å. Those two atoms are 4.10 Å apart.", "energy_eV": {"HSE06": -464.625}, "of_which_Kumagai_Oba_correction_eV": 0.148, "nearest_atoms": ["Ge 0.36 -1.57 -1.26", "Nb -0.36 1.57 1.26", "O 0.79 2.94 0.58", "O -1.13 0.27 0.06", "O 1.95 -0.49 -1.04", "O 1.29 -3.07 -2.09", "O 1.25 0.44 1.54", "O 0.88 -2.25 0.57", "O -1.86 2.60 2.18", "O 0.37 2.17 3.14", "O -1.47 2.63 -0.38", "O -1.45 -0.03 2.55", "O -1.68 -2.80 -0.18", "O -0.72 0.12 -2.94", "O -1.19 -2.73 -3.16"], "next_state_found": {"method": "HSE06", "higher_by_eV": {"HSE06": 0.02}, "net_spin_μB": 0, "structure": "One Nb lies on a 7-fold site of Zr, with 7 O at 1.95 to 2.31 Å. One Ge lies 0.32 Å from a 7-fold site of Zr, with 3 O at 1.94 to 2.01 Å. Those two atoms are 3.79 Å apart."}}, {"method": "HSE06", "charge": -2, "stable_for_fermi_levels_eV": [4.17, 4.74], "net_spin_μB": 1, "structure": "One Nb lies on a 7-fold site of Zr, with 7 O at 2.00 to 2.29 Å. One Ge lies 0.33 Å from a 7-fold site of Zr, with 3 O at 1.95 to 2.02 Å. Those two atoms are 3.08 Å apart. Its largest moments, in μB, are 0.75 on Nb.", "energy_eV": {"HSE06": -460.457}, "of_which_Kumagai_Oba_correction_eV": 0.452, "nearest_atoms": ["Nb -1.10 0.26 -1.05", "Ge 1.10 -0.26 1.05", "O 0.19 -1.77 1.89", "O -0.55 0.79 0.81", "O 0.56 -0.93 -0.78", "O 0.11 1.70 -1.77", "O -1.73 -1.24 -2.45", "O -2.73 1.36 -0.09", "O -2.19 1.28 -2.68", "O -2.20 -1.34 0.16", "O 3.14 -1.45 0.01", "O 2.21 1.45 2.74", "O 2.68 1.51 -0.16", "O 2.67 -1.39 2.96"], "next_state_found": {"method": "HSE06", "higher_by_eV": {"HSE06": 0.08}, "net_spin_μB": 1, "structure": "One Ge lies 0.31 Å from a 7-fold site of Zr, with 3 O at 1.95 to 2.01 Å. One Nb lies on a 7-fold site of Zr, with 7 O at 2.01 to 2.31 Å. Those two atoms are 3.64 Å apart. Its largest moments, in μB, are 0.77 on Nb."}}, {"method": "HSE06", "charge": -3, "stable_for_fermi_levels_eV": [4.74, 5.21], "net_spin_μB": 2, "structure": "One Nb lies on a 7-fold site of Zr, with 7 O at 2.08 to 2.26 Å. One Ge lies 0.35 Å from a 7-fold site of Zr, with 3 O at 1.95 to 1.99 Å. Those two atoms are 3.10 Å apart. Its largest moments, in μB, are 1.43 on Nb.", "energy_eV": {"HSE06": -455.716}, "of_which_Kumagai_Oba_correction_eV": 0.908, "nearest_atoms": ["Nb -1.13 0.24 -1.03", "Ge 1.13 -0.24 1.03", "O -0.47 0.86 0.84", "O 0.21 -1.75 1.91", "O 0.62 -0.94 -0.76", "O 0.18 1.78 -1.78", "O -1.72 -1.29 -2.52", "O -2.76 1.39 -0.03", "O -2.21 1.30 -2.69", "O -2.18 -1.36 0.17", "O 3.21 -1.46 0.01", "O 2.73 1.52 -0.15", "O 2.25 1.45 2.75", "O 2.71 -1.39 2.97"], "next_state_found": {"method": "HSE06", "higher_by_eV": {"HSE06": 0.08}, "net_spin_μB": 2, "structure": "One Ge lies 0.34 Å from a 7-fold site of Zr, with 3 O at 1.89 to 2.04 Å. One Nb lies on a 7-fold site of Zr, with 7 O at 2.11 to 2.32 Å. Those two atoms are 3.79 Å apart. Its largest moments, in μB, are 1.45 on Nb."}}, {"method": "HSE06", "charge": -5, "stable_for_fermi_levels_eV": null, "net_spin_μB": 0, "structure": "One Ge lies 0.47 Å from a 7-fold site of Zr, with 3 O at 1.95 Å. One Nb lies 0.39 Å from a 7-fold site of Zr, with 7 O at 2.11 to 2.36 Å. Those two atoms are 3.16 Å apart.", "energy_eV": {"HSE06": -444.172}, "of_which_Kumagai_Oba_correction_eV": 2.167}], "search": {"charges_tried": [-5, -4, -3, -2, -1, 0, 1, 2, 3], "r2SCAN_relaxations_in_the_small_cell": 529, "r2SCAN_relaxations_in_the_main_cell": 58, "HSE06_relaxations": 27}, "host_crystal": {"lattice": "relaxed in r²SCAN", "primitive_cell_Å": ["5.1540 0.0000 -0.0098", "0.0000 5.2256 0.0000", "-0.8618 0.0000 5.2606"], "atoms_Å": ["Zr 0.9036 0.2201 1.5249", "Zr 3.3885 5.0055 3.7259", "Zr 3.8195 2.8328 1.0956", "Zr 0.4727 2.3927 4.1552", "O -0.1904 3.8812 2.7459", "O 4.4826 1.3444 2.5049", "O 4.0516 1.2684 5.1352", "O 0.2405 3.9572 0.1156", "O 1.6574 0.8734 3.4432", "O 2.6348 4.3522 1.8076", "O 2.2039 3.4861 4.4379", "O 2.0883 1.7394 0.8129"], "static_permittivity_in_r2SCAN_xx_yy_zz": [22.5, 21.0, 16.8], "supercells": {"small": {"atoms": 72, "nearest_image_Å": 9.6}, "main": {"atoms": 144, "nearest_image_Å": 12.5, "matrix": [[-1, -2, -1], [1, -2, 1], [-2, 1, 1]], "k_point": [0.23, -0.23, 0.208]}, "large": {"atoms": 288, "nearest_image_Å": 16}}}, "notes_on_the_results": {"notes_with_values_in_HSE06_unless_they_name_another_method": ["Ge_Zr–Nb_Zr(+3) has a state in which atoms of the host have joined or left their sites to take the further holes, which isn't counted. It would lie under the less positive charges for a Fermi level below 0.75 eV.", "Nb_Zr(+3) has a state in which atoms of the host have joined or left their sites to take the further holes, which isn't counted. It would lie under the less positive charges for a Fermi level below 0.44 eV.", "In HSE06 the host traps a hole by itself, 0.17 eV from the band's edge, so a further one that a defect holds no more than 0.05 eV deeper isn't counted."]}, "run_times": ["search of many r²SCAN relaxations, four at a time, in the small cell, 12 runs (72 atoms): 651 to 1,513 s each on 16 vCPUs (AMD EPYC).", "r²SCAN relaxation, in the main cell, 60 runs: 39 to 370 s each on 8 vCPUs (AMD EPYC).", "HSE06 band edges, in the primitive cell (12 atoms): 15 s on 32 vCPUs (AMD EPYC).", "r²SCAN band edges, in the primitive cell, 2 runs (12 atoms): 4 to 33 s each on 32 vCPUs (AMD EPYC).", "HSE06 relaxation, in the main cell, 28 runs: 7 to 20 s each on one H100.", "r²SCAN relaxation, in the large cell, 6 runs: 4 to 12 s each on one H100.", "PBE0 relaxation, in the main cell, 6 runs: 5 to 10 s each on one H100.", "PBE0 band edges, in the primitive cell (12 atoms): 13 s on 32 vCPUs (AMD EPYC)."]}